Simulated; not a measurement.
{"formula": "YNbSn", "space_group": "P4/nmm", "property": "plasma frequency and Fermi velocity", "method": {"name": "r²SCAN", "program": "The DFT code and BoltzTraP2 26.3.1", "known_error": "In our tests on 28 metals, its plasma frequencies missed the measured ones by 13% in the median and were mostly too high, most of all in the magnets Fe and FeSn, at 1.7 and 2.6 times the measured."}, "notes": ["BoltzTraP2 interpolated the bands from 354 irreducible k-points. The sums over the Fermi surface are at 300 K, without spin–orbit coupling. The plasma frequency is Drude's, unscreened. All electrons are taken to have one mean free path λ, which isn't calculated. Correlations that make electrons heavier are left out.", "These are the figures of the magnetic order that is given, and can change much with that order.", "The remaining notes are on the crystal's structure and ground state.", "r²SCAN can give a metal moments that are too large, or that the real one lacks, and can choose the wrong order."], "structure": {"origin_choice": 2, "cell": {"a": 4.192, "c": 8.197}, "sites": [["Y", "2c", 0.25, 0.25, 0.3508], ["Nb", "2a", 0.75, 0.25, 0], ["Sn", "2c", 0.25, 0.25, 0.7514]], "relaxed_in": "r²SCAN", "starting_structure": "a calculated one from the Alexandria database"}, "values": {"plasma_frequency_eV": 3.39, "rms_fermi_velocity_1e5_m_per_s": 5.15, "resistivity_times_mean_free_path_1e-16_ohm_m2": 23.6, "lowest_plasma_frequency_eV": 2.16, "highest_plasma_frequency_eV": 3.86, "resistivity_times_mean_free_path_along_best_axis_1e-16_ohm_m2": 18.9, "resistivity_times_mean_free_path_along_worst_axis_1e-16_ohm_m2": 46.7, "spin_polarisation_of_current_percent": 28}, "ground_state": {"method": "r²SCAN", "program": "dft", "energy_above_hull_meV_per_atom": 49, "magnetic_order": "ferromagnetic"}, "notes_on_the_results": {"notes": ["The plasma frequency is 3.86 eV in the ab plane and 2.16 along c, with a root mean square of 3.39.", "The resistivity times λ is 18.9 × 10⁻¹⁶ Ω m² in the ab plane and 46.7 along c, with a harmonic mean of 23.6.", "The mean plasma frequency is 2.71 eV for the majority spin and 2.03 eV for the minority spin, which add in squares. In these sums the two spins have 0.27 and 0.13 states per eV and atom, with root-mean-square velocities of 5.02 and 5.39 × 10⁵ m/s. With one relaxation time, the current's spin polarisation is 28%, in favour of the majority spin."]}, "run_times": {"this_property": ["r²SCAN single point with band energies (6 atoms, 576 k-points, bands at 60 k-points, spin-polarised): 27 s on 4 vCPUs (AMD EPYC).", "r²SCAN single point with band energies, 4 runs (6 atoms, 576 k-points, spin-polarised): from 10 s (bands at 354 k-points) to 20 s (bands at 320 k-points) on 16 vCPUs (AMD EPYC), summing to 64 s.", "BoltzTraP2, band interpolation and Boltzmann transport, 3 runs (6 atoms, 9 bands): from 4 s (60 irreducible k-points) to 11 s (354 irreducible k-points) on 4 vCPUs (AMD EPYC), summing to 20 s.", "Together these used 20 vCPU-minutes."]}}